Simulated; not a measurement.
{"formula": "Cs3AuSe2", "space_group": "R-3c", "property": "Bader charges", "method": {"name": "r²SCAN+rVV10, with Bader's analysis of the density", "program": "our DFT code", "known_error": "In our tests on over 100 crystals, our DFT code's and VASP's mean charges of an element differed by 0.01 e in the median, and by about 0.3 e at most, in perchlorates, where our DFT code's match a calculation with all the electrons."}, "notes": ["A Bader charge is not an oxidation state: in a salt it's usually smaller, and in an alloy it also counts how the atoms share the space.", "Our own script averages the atoms' charges, and gives any maximum of the density on a bond between two like atoms of a non-metal or metalloid to those atoms.", "The values leave out spin–orbit coupling.", "The remaining notes are on the crystal's structure and ground state.", "The gap in r²SCAN+rVV10 is typically 20 to 30% too narrow, by our tests.", "With spin–orbit coupling a gap in r²SCAN+rVV10 is usually too narrow, so it needn't be nearer the real one than the gap without."], "values": {"mean_charges_e": {"Cs": 0.77, "Au": -0.29, "Se": -1.01}, "mean_basin_volumes_Å3": {"Cs": 41.8, "Au": 37.2, "Se": 43.2}}, "structure": {"cell": {"a": 9.743, "c": 18.889}, "sites": [["Cs", "18e", 0.2891, 0, 0.25], ["Au", "6b", 0, 0, 0], ["Se", "12c", 0, 0, 0.1287]], "relaxed_in": "r²SCAN+rVV10", "starting_structure": "a calculated one, made by putting other elements into a structure from the Materials Project or the Crystallography Open Database and relaxing it with the learned potential PET-OMat"}, "ground_state": {"method": "r²SCAN+rVV10", "program": "our DFT code", "energy_above_hull_meV_per_atom": 0, "magnetic_order": "none"}, "notes_on_the_results": {"notes": ["The basins leave out 4% of the cell, where the density is under 0.001 electrons per bohr³."]}, "run_times": {"this_property": ["Our DFT code, r²SCAN+rVV10 single point with Bader charges (12 atoms, 80 k-points): 55 s on 4 vCPUs (Intel Xeon)."]}}